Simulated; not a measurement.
{"formula": "PrCr2Al20", "space_group": "Fd-3m", "property": "orbital make-up of the electronic states", "method": {"name": "r²SCAN, with Löwdin's projections of the states", "program": "our DFT code", "known_error": "In our tests on 61 crystals, our DFT code and VASP agreed within 0.05 eV on a centre and 1 point on a share nine times in ten, but another choice of orbitals often changes a share by 10 to 60% of itself, and typically moves a centre by 0.1 eV, or by 0.3 for an early metal's d and 0.7 for a metal's p."}, "notes": ["Our DFT code projects the states on free atoms' orbitals, made orthogonal by Löwdin's method, and our own script averages over energy, so counts and shares are approximate.", "A shell's centre is the mean energy of the middle 80% of its filled states, over all its element's atoms, and its marks are the means around their 10% and 90% points. Its count includes its share of the bonds, so a formally empty shell has one too.", "Energies are from the Fermi level, and states are counted down to −17 eV. A shell may have gaps between its marks, so its centre is a mean and needn't be a level. Weight in a distant band can pull a mark far out, and the centre too.", "Densities of states are of both spins, and are converged to about 5%, except beside narrow peaks and in dips. Those at the Fermi level are averaged over about 0.1 eV, so beside a steep edge they take in its tail.", "The rest of the states lies in shells that aren't named, such as most elements' outer s, or in no orbital, as between the atoms. Most metals' empty p shells aren't projected on, so their neighbours' counts and shares take in part of that weight.", "The d shell of Pr is wide enough to take in part of the neighbours' states, so its weight in the filled states and at the Fermi level can be too high.", "The remaining notes are on the crystal's structure and ground state.", "Pr is calculated as trivalent, with its 4f electrons held in the core, so their moment and levels are left out. Its PAW file is pslibrary's, regenerated with an added f projector that was set by agreement with VASP.", "r²SCAN puts the magnetic metals Cr, Fe and Co too low in energy beside many of their compounds, so one that has been made can seem unstable, most of all where that element is among its competing phases.", "r²SCAN can give a metal moments that are too large, or that the real one lacks, and can choose the wrong order."], "structure": {"origin_choice": 2, "cell": {"a": 14.418}, "sites": [["Pr", "8a", 0.125, 0.125, 0.125], ["Cr", "16d", 0.5, 0.5, 0.5], ["Al", "16c", 0, 0, 0], ["Al", "48f", 0.489, 0.125, 0.125], ["Al", "96g", 0.0579, 0.0579, 0.3276]], "relaxed_in": "r²SCAN", "starting_structure": "a measured one from the Crystallography Open Database"}, "values": {"filled_shells": {"Pr 5d": {"electrons_per_atom": 2.8, "centre_eV": -3.07, "lower_mark_eV": -6.2, "upper_mark_eV": -0.7}, "Cr 3d": {"electrons_per_atom": 5.6, "centre_eV": -2.26, "lower_mark_eV": -4.6, "upper_mark_eV": -0.6}, "Al 3p": {"electrons_per_atom": 2.1, "centre_eV": -4.36, "lower_mark_eV": -8.7, "upper_mark_eV": -1.0}}, "states_at_the_fermi_level_per_eV_per_atom": 0.42, "mean_states_per_eV_per_atom_in_ranges_from_the_fermi_level": {"−1.5 to 0 eV": 0.35, "−0.3 to 0 eV": 0.38, "0 to 0.3 eV": 0.37, "0 to 1.5 eV": 0.47}, "shares_at_the_fermi_level_percent": {"Al 3p": 47, "Cr 3d": 19, "Pr 5d": 6, "the rest": 29}, "states_at_the_fermi_level_per_eV_per_atom_of_its_element": {"Pr 5d": 0.56, "Cr 3d": 0.91, "Al 3p": 0.23}}, "ground_state": {"method": "r²SCAN", "program": "our DFT code", "energy_above_hull_meV_per_atom": 13, "magnetic_order_without_4f_moments": "ferromagnetic"}, "notes_on_the_results": {"notes": ["Within 1.5 eV of the Fermi level the density of states, per eV and atom and averaged over about 0.1 eV, is highest (0.53) at +0.80 eV. Within 1.5 eV of the Fermi level it is lowest (0.24) at −1.15 eV."]}, "run_times": {"this_property": ["Our DFT code, r²SCAN single point with density of states (46 atoms, 5×5×5 k-mesh, 8×8×8 k-mesh for the density of states, spin-polarised): 94 s on 16 vCPUs (AMD EPYC)."]}}